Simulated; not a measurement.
{"formula": "Zr2Pd9Ga", "space_group": "P4/mmm", "property": "orbital make-up of the electronic states", "method": {"name": "r²SCAN, with Löwdin's projections of the states", "program": "our DFT code", "known_error": "In our tests on 61 crystals, our DFT code and VASP agreed within 0.05 eV on a centre and 1 point on a share nine times in ten, but another choice of orbitals often changes a share by 10 to 60% of itself, and typically moves a centre by 0.1 eV, or by 0.3 for an early metal's d and 0.7 for a metal's p."}, "notes": ["Our DFT code projects the states on free atoms' orbitals, made orthogonal by Löwdin's method, and our own script averages over energy, so counts and shares are approximate.", "A shell's centre is the mean energy of the middle 80% of its filled states, over all its element's atoms, and its marks are the means around their 10% and 90% points. Its count includes its share of the bonds, so a formally empty shell has one too.", "Energies are from the Fermi level, and states are counted down to −12 eV, or −17 for Zr 4d, Ga 4s and Ga 4p. A shell may have gaps between its marks, so its centre is a mean and needn't be a level. Weight in a distant band can pull a mark far out, and the centre too.", "Densities of states are of both spins, and are converged to about 5%, except beside narrow peaks and in dips. Those at the Fermi level are averaged over about 0.1 eV, so beside a steep edge they take in its tail.", "The rest of the states lies in shells that aren't named, such as most elements' outer s, or in no orbital, as between the atoms. Most metals' empty p shells aren't projected on, so their neighbours' counts and shares take in part of that weight."], "values": {"filled_shells": {"Zr 4d": {"electrons_per_atom": 2.8, "centre_eV": -3.17, "lower_mark_eV": -5.1, "upper_mark_eV": -0.7}, "Pd 4d": {"electrons_per_atom": 9.3, "centre_eV": -3.03, "lower_mark_eV": -4.8, "upper_mark_eV": -1.1}, "Ga 4s": {"electrons_per_atom": 1.3, "centre_eV": -6.22, "lower_mark_eV": -8.4, "upper_mark_eV": -1.0}, "Ga 4p": {"electrons_per_atom": 1.9, "centre_eV": -3.92, "lower_mark_eV": -5.6, "upper_mark_eV": -1.2}}, "states_at_the_fermi_level_per_eV_per_atom": 0.2, "mean_states_per_eV_per_atom_in_ranges_from_the_fermi_level": {"−1.5 to 0 eV": 0.86, "−0.3 to 0 eV": 0.4, "0 to 0.3 eV": 0.13, "0 to 1.5 eV": 0.33}, "shares_at_the_fermi_level_percent": {"Pd 4d": 29, "Zr 4d": 25, "Ga 4p": 8, "Ga 4s": 2, "the rest": 35}, "states_at_the_fermi_level_per_eV_per_atom_of_its_element": {"Zr 4d": 0.31, "Pd 4d": 0.079, "Ga 4s": 0.047, "Ga 4p": 0.19}}, "structure": {"cell": {"a": 3.975, "c": 11.815}, "sites": [["Zr", "2g", 0, 0, 0.3268], ["Pd", "1c", 0.5, 0.5, 0], ["Pd", "2e", 0, 0.5, 0.5], ["Pd", "2h", 0.5, 0.5, 0.3306], ["Pd", "4i", 0, 0.5, 0.1619], ["Ga", "1a", 0, 0, 0]], "relaxed_in": "r²SCAN", "starting_structure": "a calculated one from the Alexandria database"}, "ground_state": {"method": "r²SCAN", "program": "our DFT code", "energy_above_hull_meV_per_atom": 0, "magnetic_order": "none"}, "notes_on_the_results": {"notes": ["Within 1.5 eV of the Fermi level the density of states, per eV and atom and averaged over about 0.1 eV, is highest (1.63) at the upper end of that range. Within 1.5 eV of the Fermi level it is lowest (0.079) at +0.40 eV."]}, "run_times": {"this_property": ["Our DFT code, r²SCAN single point with density of states (12 atoms, 243 k-points, 1,734-point k-mesh for the density of states): 23 s on 16 vCPUs (AMD EPYC)."]}}